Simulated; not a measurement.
{"formula": "Ir2In2Ga", "space_group": "Immm", "property": "orbital make-up of the electronic states", "method": {"name": "r²SCAN, with Löwdin's projections of the states", "program": "our DFT code", "known_error": "In our tests on 61 crystals, our DFT code and VASP agreed within 0.05 eV on a centre and 1 point on a share nine times in ten, but another choice of orbitals often changes a share by 10 to 60% of itself, and typically moves a centre by 0.1 eV, or by 0.3 for an early metal's d and 0.7 for a metal's p."}, "notes": ["Our DFT code projects the states on free atoms' orbitals, made orthogonal by Löwdin's method, and our own script averages over energy, so counts and shares are approximate.", "A shell's centre is the mean energy of the middle 80% of its filled states, over all its element's atoms, and its marks are the means around their 10% and 90% points. Its count includes its share of the bonds, so a formally empty shell has one too.", "Energies are from the Fermi level, and states are counted down to −12 eV, or −17 for In 5s, In 5p, Ga 4s and Ga 4p. A shell may have gaps between its marks, so its centre is a mean and needn't be a level. Weight in a distant band can pull a mark far out, and the centre too.", "Densities of states are of both spins, and are converged to about 5%, except beside narrow peaks and in dips. Those at the Fermi level are averaged over about 0.1 eV, so beside a steep edge they take in its tail.", "The rest of the states lies in shells that aren't named, such as most elements' outer s, or in no orbital, as between the atoms. Most metals' empty p shells aren't projected on, so their neighbours' counts and shares take in part of that weight.", "These states are calculated without spin–orbit coupling, which would split In 5p and Ir 5d."], "values": {"filled_shells": {"Ir 5d": {"electrons_per_atom": 8.1, "centre_eV": -2.9, "lower_mark_eV": -5.2, "upper_mark_eV": -1.0}, "In 5s": {"electrons_per_atom": 1.0, "centre_eV": -6.15, "lower_mark_eV": -9.3, "upper_mark_eV": -2.5}, "In 5p": {"electrons_per_atom": 2.0, "centre_eV": -4.0, "lower_mark_eV": -8.6, "upper_mark_eV": -0.9}, "Ga 4s": {"electrons_per_atom": 1.1, "centre_eV": -7.15, "lower_mark_eV": -10.0, "upper_mark_eV": -2.7}, "Ga 4p": {"electrons_per_atom": 2.0, "centre_eV": -4.72, "lower_mark_eV": -8.1, "upper_mark_eV": -1.8}}, "states_at_the_fermi_level_per_eV_per_atom": 0.35, "mean_states_per_eV_per_atom_in_ranges_from_the_fermi_level": {"−1.5 to 0 eV": 0.5, "−0.3 to 0 eV": 0.38, "0 to 0.3 eV": 0.3, "0 to 1.5 eV": 0.31}, "shares_at_the_fermi_level_percent": {"Ir 5d": 51, "In 5p": 27, "Ga 4p": 8, "In 5s": 5, "Ga 4s": 3, "the rest": 7}, "states_at_the_fermi_level_per_eV_per_atom_of_its_element": {"Ir 5d": 0.44, "In 5s": 0.045, "In 5p": 0.23, "Ga 4s": 0.047, "Ga 4p": 0.14}}, "structure": {"cell": {"a": 3.944, "b": 5.615, "c": 8.069}, "sites": [["Ir", "4g", 0, 0.2655, 0], ["In", "4i", 0, 0, 0.2985], ["Ga", "2b", 0, 0.5, 0.5]], "relaxed_in": "r²SCAN", "starting_structure": "a calculated one from the Alexandria database"}, "ground_state": {"method": "r²SCAN", "program": "our DFT code", "energy_above_hull_meV_per_atom": 0, "magnetic_order": "none"}, "notes_on_the_results": {"notes": ["Within 1.5 eV of the Fermi level the density of states, per eV and atom and averaged over about 0.1 eV, is highest (0.66) at −0.85 eV. Within 1.5 eV of the Fermi level it is lowest (0.28) at +1.25 eV."]}, "run_times": {"this_property": ["Our DFT code, r²SCAN single point with density of states (5 atoms, 11×11×11 k-mesh, 20×20×20 k-mesh for the density of states): 25 s on 16 vCPUs (AMD EPYC)."]}}